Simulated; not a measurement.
{"formula": "Ba2ZnAs2", "space_group": "Ibam", "property": "surface energy and band edges", "of": {"face": "(0 1 0)", "termination": "Ba, with As at 0.42 Å beneath it as cut"}, "method": {"name": "r²SCAN+rVV10 on a slab, with HSE06 for the band edges that are marked so", "program": "dft", "known_error": "In our tests on ten faces, ionisation energies were on average 0.4 eV off in HSE06 and 0.8 in r²SCAN, and up to 1.1 and 1.7 too low (MgO), and seven faces' affinities 0.3 and 0.4 eV off on average, and up to 0.9 and 1.2; the surface energy is untested."}, "notes": ["The cut breaks 8.9 Ba–As (3.40 Å) bonds per nm², for the two new faces together.", "The slab is bare and stoichiometric. A learned potential (PET-OMat) chose its cut and starting positions, from which r²SCAN+rVV10 relaxed it, with its middle held. A reconstruction may have been missed."], "caution": "The crystal's structure or ground state is in some doubt; see the notes after the results.", "values": {"surface_energy_J_per_m2": 0.47, "ionisation_energy_eV": 2.83, "electron_affinity_eV": 1.96, "ionisation_energy_hse06_eV": 2.92, "electron_affinity_hse06_eV": 1.74, "gap_at_face_eV": 0.88, "tensile_surface_stress_averaged_over_directions_N_per_m": 0.7, "outer_atoms_move_out_from_slab_middle_A": {"Ba": -0.03}}, "structure": {"cell": {"a": 6.873, "b": 13.428, "c": 6.545}, "sites": [["Ba", "8j", 0.1959, 0.3609, 0], ["Zn", "4a", 0, 0, 0.25], ["As", "8j", 0.2012, 0.1074, 0]], "relaxed_in": "r²SCAN+rVV10", "starting_structure": "a measured one from the Crystallography Open Database", "slab": {"atoms": 30, "thickness_A": 20.1, "surface_cell": {"a": 6.54, "b": 6.87, "gamma": 90.0}}}, "ground_state": {"method": "r²SCAN+rVV10", "program": "dft", "energy_above_hull_meV_per_atom": 0, "magnetic_order": "none"}, "notes_on_the_results": {"notes": ["The remaining notes are on the crystal's structure and ground state.", "Learned potentials relaxed some other structures of this formula and put them higher, and DFT didn't calculate them, so one may still be lower.", "At its size, the gap in r²SCAN+rVV10 is typically 20 to 40% too narrow, by our tests, and can be under half the real one."]}, "run_times": {"this_property": ["The learned potential PET-OMat, first guess at the structure, which DFT may not use (10 atoms): 10 s on 4 vCPUs (AMD EPYC).", "The learned potential PET-OMat, screening and relaxations of candidate slabs, 3 runs (at most 128 atoms): from 28 s (1 face) to 4.3 min (14 faces) on 16 vCPUs, summing to 5.2 min.", "r²SCAN+rVV10 relaxation in a fixed cell (20 atoms, 16 k-points, cell with vacuum, 5 steps): 84 s on 4 vCPUs (Intel Xeon Platinum 8175M).", "r²SCAN+rVV10 relaxation in a fixed cell, 5 runs (cell with vacuum): from 18 s (30 atoms, 16 k-points, 2 steps) to 37 s (40 atoms, 16 k-points, 2 steps) on 16 vCPUs (AMD EPYC), summing to 2.4 min.", "r²SCAN+rVV10 single point, 5 runs: from 14 s (10 atoms, 150 k-points) to 52 s (10 atoms, 120 k-points) on 4 vCPUs, summing to 2.6 min.", "r²SCAN+rVV10 single point, 7 runs (cell with vacuum): from 14 s (30 atoms, 6 k-points) to 54 s (40 atoms, 20 k-points) on 16 vCPUs (AMD EPYC), summing to 3.1 min.", "r²SCAN+rVV10 single point with band energies, 3 runs (cell with vacuum): from 37 s (30 atoms, 25 k-points, bands at 16 k-points) to 79 s (40 atoms, 20 k-points, bands at 20 k-points) on 16 vCPUs (AMD EPYC), summing to 2.8 min.", "r²SCAN+rVV10 single point with band energies, 2 runs (10 atoms, bands at 1 k-point): 10 s (48 k-points) and 11 s (75 k-points) on 4 vCPUs (AMD EPYC).", "HSE06 single point with band energies (10 atoms, 48 k-points, bands at 2 k-points): 17 s on 16 vCPUs (AMD EPYC).", "HSE06 single point, 3 runs (cell with vacuum): from 4.0 min (20 atoms, 9 k-points) to 35 min (30 atoms, 9 k-points) on 16 vCPUs (AMD EPYC), summing to 62 min.", "Together these used 20 vCPU-hours.", "These runs were for 3 cuts of its faces together."]}}